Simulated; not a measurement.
{"formula": "Ca3Ga9Ge2", "space_group": "Immm", "property": "plasma frequency and Fermi velocity", "method": {"name": "r²SCAN", "program": "The DFT code and BoltzTraP2 26.3.1", "known_error": "In our tests on 28 metals, its plasma frequencies missed the measured ones by 13% in the median and were mostly too high, most of all in the magnets Fe and FeSn, at 1.7 and 2.6 times the measured."}, "notes": ["BoltzTraP2 interpolated the bands from 12388 irreducible k-points. The sums over the Fermi surface are at 300 K, without spin–orbit coupling. The plasma frequency is Drude's, unscreened. All electrons are taken to have one mean free path λ, which isn't calculated. Correlations that make electrons heavier are left out."], "structure": {"cell": {"a": 4.365, "b": 9.934, "c": 12.912}, "sites": [["Ca", "2a", 0, 0, 0], ["Ca", "4i", 0, 0, 0.3182], ["Ga", "2d", 0.5, 0, 0.5], ["Ga", "8l", 0, 0.2702, 0.1497], ["Ga", "8l", 0, 0.3741, 0.3369], ["Ge", "4h", 0, 0.2164, 0.5]], "relaxed_in": "r²SCAN", "starting_structure": "a calculated one from the Alexandria database"}, "values": {"plasma_frequency_eV": 4.68, "rms_fermi_velocity_1e5_m_per_s": 7.21, "resistivity_times_mean_free_path_1e-16_ohm_m2": 17.7, "lowest_plasma_frequency_eV": 4.55, "highest_plasma_frequency_eV": 4.76, "resistivity_times_mean_free_path_along_best_axis_1e-16_ohm_m2": 17.2, "resistivity_times_mean_free_path_along_worst_axis_1e-16_ohm_m2": 18.3}, "ground_state": {"method": "r²SCAN", "program": "dft", "energy_above_hull_meV_per_atom": 100, "magnetic_order": "none"}, "notes_on_the_results": {"notes": ["The plasma frequency is 4.76 eV along a, 4.73 along c and 4.55 along b, with a root mean square of 4.68. On their own k-mesh, these sums have 0.32 states per eV and atom at the Fermi level.", "The resistivity times λ is 17.2 × 10⁻¹⁶ Ω m² along a, 17.5 along c and 18.3 along b, with a harmonic mean of 17.7."]}, "run_times": {"this_property": ["r²SCAN single point with band energies, 21 runs (14 atoms, 160 k-points): from 7 s (bands at 54 k-points) to 93 s (bands at 2,065 k-points) on 16 vCPUs, summing to 16 min.", "BoltzTraP2, band interpolation and Boltzmann transport, 5 runs (14 atoms): from 5 s (5 bands, 54 irreducible k-points) to 35 s (6 bands, 2,349 irreducible k-points) on 4 vCPUs (Intel Xeon), summing to 66 s.", "BoltzTraP2, band interpolation and Boltzmann transport, 2 runs (14 atoms, 6 bands): 3.1 min (5,940 irreducible k-points) and 9.2 min (12,388 irreducible k-points) on 32 vCPUs.", "Together these used 11 vCPU-hours."]}}